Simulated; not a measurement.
{"formula": "Ti4AsTe5", "space_group": "C2/m", "property": "magnetic ground state among collinear orders", "method": {"name": "r²SCAN", "program": "dft", "known_error": "On metals with no moment on V to Ni or in an f shell in our tests, it told rightly whether a magnet has a net moment or is an antiferromagnet in 4 of 7, gave moments to 7 of 18 that have no magnetic order, and made weak magnets' moments several times too large. Its competing phases and elements may have used any of our builds. Put on one zero, their energies agreed within 0.13 meV per atom in nine of ten, but about one magnetic run in fifty ended in another state."}, "notes": ["The values leave out spin–orbit coupling."], "structure": {"cell": {"a": 16.984, "b": 3.754, "c": 7.823, "beta": 102.18}, "sites": [["Ti", "4i", 0.1501, 0, 0.0739], ["Ti", "4i", 0.4988, 0, 0.2222], ["As", "2a", 0, 0, 0], ["Te", "2c", 0, 0, 0.5], ["Te", "4i", 0.3289, 0, 0.1738], ["Te", "4i", 0.3366, 0, 0.6652]], "relaxed_in": "r²SCAN", "starting_structure": "a calculated one from the Alexandria database"}, "values": {"magnetic_order": "none", "kind_of_order_is_decided_in_this_method": true, "net_moment_μB_per_formula_unit": 0.0}, "ground_state": {"method": "r²SCAN", "program": "dft", "energy_above_hull_meV_per_atom": 71}, "notes_on_the_results": {"notes": ["Weak moments appear on a coarse mesh of k-points, but not on the finest."]}}